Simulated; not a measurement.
{"formula": "Nb2Fe3Ir", "space_group": "R-3m", "property": "orbital make-up of the electronic states", "method": {"name": "r²SCAN, with Löwdin's projections of the states", "program": "our DFT code", "known_error": "In our tests on 61 crystals, our DFT code and VASP agreed within 0.05 eV on a centre and 1 point on a share nine times in ten, but another choice of orbitals often changes a share by 10 to 60% of itself, and typically moves a centre by 0.1 eV, or by 0.3 for an early metal's d and 0.7 for a metal's p."}, "notes": ["Our DFT code projects the states on free atoms' orbitals, made orthogonal by Löwdin's method, and our own script averages over energy, so counts and shares are approximate.", "A shell's centre is the mean energy of the middle 80% of its filled states, over all its element's atoms, and its marks are the means around their 10% and 90% points. Its count includes its share of the bonds, so a formally empty shell has one too.", "Energies are from the Fermi level, and states are counted down to −12 eV, or −17 for Nb 4d. A shell may have gaps between its marks, so its centre is a mean and needn't be a level. Weight in a distant band can pull a mark far out, and the centre too.", "Densities of states are of both spins, and are converged to about 5%, except beside narrow peaks and in dips. Those at the Fermi level are averaged over about 0.1 eV, so beside a steep edge they take in its tail.", "The rest of the states lies in shells that aren't named, such as most elements' outer s, or in no orbital, as between the atoms. Most metals' empty p shells aren't projected on, so their neighbours' counts and shares take in part of that weight.", "These states are calculated without spin–orbit coupling, which would split Ir 5d.", "The remaining notes are on the crystal's structure and ground state.", "r²SCAN puts the magnetic metals Cr, Fe and Co too low in energy beside many of their compounds, so one that has been made can seem unstable, most of all where that element is among its competing phases.", "r²SCAN can give a metal moments that are too large, or that the real one lacks, and can choose the wrong order."], "structure": {"cell": {"a": 4.88, "c": 12.518}, "sites": [["Nb", "6c", 0, 0, 0.3734], ["Fe", "9d", 0.5, 0, 0.5], ["Ir", "3a", 0, 0, 0]], "relaxed_in": "r²SCAN", "starting_structure": "a calculated one from the Alexandria database"}, "values": {"filled_shells": {"Nb 4d": {"electrons_per_atom": 4.3, "centre_eV": -2.5, "lower_mark_eV": -5.3, "upper_mark_eV": -0.6}, "Fe 3d": {"electrons_per_atom": 6.7, "centre_eV": -3.05, "lower_mark_eV": -5.1, "upper_mark_eV": -1.0}, "Ir 5d": {"electrons_per_atom": 7.9, "centre_eV": -4.06, "lower_mark_eV": -5.6, "upper_mark_eV": -1.6}}, "states_at_the_fermi_level_per_eV_per_atom": 0.95, "mean_states_per_eV_per_atom_in_ranges_from_the_fermi_level": {"−1.5 to 0 eV": 0.84, "−0.3 to 0 eV": 0.61, "0 to 0.3 eV": 1.38, "0 to 1.5 eV": 1.06}, "shares_at_the_fermi_level_percent": {"Nb 4d": 44, "Fe 3d": 37, "Ir 5d": 11, "the rest": 8}, "states_at_the_fermi_level_per_eV_per_atom_of_its_element": {"Nb 4d": 1.26, "Fe 3d": 0.71, "Ir 5d": 0.61}}, "ground_state": {"method": "r²SCAN", "program": "our DFT code", "energy_above_hull_meV_per_atom": 55, "magnetic_order": "antiferromagnetic"}, "notes_on_the_results": {"notes": ["Within 1.5 eV of the Fermi level the density of states, per eV and atom and averaged over about 0.1 eV, is highest (1.49) at +0.20 eV. It stays above half of that from −0.08 to +0.78 eV. Within 1.5 eV of the Fermi level it is lowest (0.54) at −0.20 eV."]}, "run_times": {"this_property": ["Our DFT code, r²SCAN single point with density of states (12 atoms, 9×9×9 k-mesh, 16×16×16 k-mesh for the density of states, spin-polarised): 55 s on 16 vCPUs (AMD EPYC)."]}}